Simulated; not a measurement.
{"formula": "BaGa2Sn", "space_group": "Pnma", "property": "plasma frequency and Fermi velocity", "method": {"name": "r²SCAN", "program": "The DFT code and BoltzTraP2 26.3.1", "known_error": "In our tests on 28 metals, its plasma frequencies missed the measured ones by 13% in the median and were mostly too high, most of all in the magnets Fe and FeSn, at 1.7 and 2.6 times the measured."}, "notes": ["BoltzTraP2 interpolated the bands from 10948 irreducible k-points. The sums over the Fermi surface are at 300 K, without spin–orbit coupling. The plasma frequency is Drude's, unscreened. All electrons are taken to have one mean free path λ, which isn't calculated. Correlations that make electrons heavier are left out."], "structure": {"cell": {"a": 7.773, "b": 4.708, "c": 11.934}, "sites": [["Ba", "4c", 0.1317, 0.25, 0.1329], ["Ga", "4c", 0.0324, 0.25, 0.6589], ["Ga", "4c", 0.1899, 0.25, 0.8468], ["Sn", "4c", 0.1444, 0.25, 0.4319]], "relaxed_in": "r²SCAN", "starting_structure": "a calculated one from the Alexandria database"}, "values": {"plasma_frequency_eV": 2.25, "rms_fermi_velocity_1e5_m_per_s": 4.31, "resistivity_times_mean_free_path_1e-16_ohm_m2": 47.3, "lowest_plasma_frequency_eV": 1.61, "highest_plasma_frequency_eV": 3.13, "resistivity_times_mean_free_path_along_best_axis_1e-16_ohm_m2": 28.2, "resistivity_times_mean_free_path_along_worst_axis_1e-16_ohm_m2": 76.6}, "ground_state": {"method": "r²SCAN", "program": "dft", "energy_above_hull_meV_per_atom": 67, "magnetic_order": "none"}, "notes_on_the_results": {"notes": ["The plasma frequency is 3.13 eV along b, 1.67 along a and 1.61 along c, with a root mean square of 2.25. On their own k-mesh, these sums have 0.28 states per eV and atom at the Fermi level.", "The resistivity times λ is 28.2 × 10⁻¹⁶ Ω m² along b, 66.9 along a and 76.6 along c, with a harmonic mean of 47.3."]}, "run_times": {"this_property": ["r²SCAN single point with band energies, 20 runs (16 atoms, 120 k-points): from 22 s (bands at 40 k-points) to 5.6 min (bands at 1,825 k-points) on 16 vCPUs, summing to 32 min.", "BoltzTraP2, band interpolation and Boltzmann transport, 5 runs (16 atoms, 8 bands): from 2 s (40 irreducible k-points) to 12 s (1,482 irreducible k-points) on 4 vCPUs (AMD EPYC), summing to 26 s.", "BoltzTraP2, band interpolation and Boltzmann transport, 2 runs (16 atoms, 8 bands): 47 s (4,000 irreducible k-points) and 7.6 min (10,948 irreducible k-points) on 32 vCPUs (AMD EPYC).", "Together these used 13 vCPU-hours."]}}